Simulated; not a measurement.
{"formula": "YAgW2O8", "space_group": "C2/m", "property": "Seebeck coefficient against doping and temperature", "of": {"carriers": "electrons"}, "method": {"name": "Boltzmann equation at a constant relaxation time, on HSE06's bands with spin–orbit coupling, as our own script fitted them to its levels and r²SCAN's", "program": "The DFT code and BoltzTraP2 26.3.1", "known_error": "In our only tests with gaps over 1 eV in r²SCAN, on three oxides and TiCoSb, whose gaps reach 2.2 eV, it fell short of all 14 measured coefficients, typically by a third."}, "notes": ["BoltzTraP2 interpolated the bands from 142 k-points that symmetry leaves distinct, and misses further points near the edges by about 1 meV.", "Each mass is that of one parabolic band with as many electrons and the same conductivity or Seebeck coefficient.", "The values without an axis are for grains of all orientations side by side. In so low a symmetry the axes are the conductivity's principal ones, which are found anew at each doping and temperature.", "While one sign of carrier conducts, the coefficient depends on how the relaxation time changes with energy, and not on its length. The second set of values has scattering in proportion to the density of states, which in doped crystals missed measurements by more, nearly always falling short, and sometimes had the wrong sign.", "The highest power factor is sought among the dopings of 10¹⁷ to 10²¹ per cm³ that give the coefficient the carriers' own sign, and leave the Fermi level within 0.5 eV of the gap.", "Doping only moves the Fermi level in the static crystal's bands, which is crude at 10²¹ per cm³. Phonon drag and polarons are left out, and whether the crystal can be so doped or so heated isn't calculated.", "The remaining notes are on the crystal's structure and ground state.", "r²SCAN puts Cu's and Ag's filled d levels too high, so such a compound's gap is typically 0.8 to 1.5 eV too narrow, and can close."], "caution": "The crystal's structure or ground state is in some doubt; see the notes after the results.", "structure": {"cell": {"a": 9.884, "b": 10.733, "c": 7.217, "beta": 127.24}, "sites": [["Ag", "4i", 0.1841, 0, 0.5166], ["Y", "4g", 0, 0.1941, 0], ["W", "4h", 0, 0.3334, 0.5], ["W", "4i", 0.2933, 0, 0.0301], ["O", "4i", 0.0596, 0, 0.8672], ["O", "4i", 0.4782, 0, 0.662], ["O", "8j", 0.0485, 0.2337, 0.3524], ["O", "8j", 0.1713, 0.3705, 0.0891], ["O", "8j", 0.2254, 0.3754, 0.7538]], "relaxed_in": "r²SCAN", "starting_structure": "a calculated one from the Materials Cloud three-dimensional crystals database, as copied in the data set Massive Atomic Diversity"}, "values": {"net_doping_per_cm3": [1e+18, 1e+19, 1e+20, 1e+21], "seebeck_coefficient_microvolt_per_K": {"300 K": [-718, -520, -322, -125], "600 K": [-761, -562, -364, -162], "900 K": [-788, -589, -391, -190]}, "seebeck_coefficient_with_scattering_by_density_of_states_microvolt_per_K": {"300 K": [-676, -478, -283, -111], "600 K": [-753, -554, -356, -162], "900 K": [-785, -587, -389, -190]}, "seebeck_coefficient_by_axis_microvolt_per_K": {"best conducting": {"300 K": [-713, -514, -316, -118], "600 K": [-754, -556, -357, -156], "900 K": [-783, -585, -386, -186]}, "second": {"300 K": [-732, -533, -336, -138], "600 K": [-767, -569, -370, -164], "900 K": [-789, -590, -392, -190]}, "third": {"300 K": [-708, -510, -312, -116], "600 K": [-764, -565, -367, -169], "900 K": [-796, -598, -400, -202]}}, "conductivity_over_relaxation_time_1e18_per_ohm_m_s": {"300 K": [0.0077, 0.077, 0.75, 6.3], "600 K": [0.0049, 0.049, 0.48, 4.2], "900 K": [0.0036, 0.036, 0.36, 3.2]}, "conductivity_over_relaxation_time_by_axis_1e18_per_ohm_m_s": {"best conducting": {"300 K": [0.011, 0.11, 1.1, 8.6], "600 K": [0.0066, 0.066, 0.65, 5.6], "900 K": [0.0047, 0.047, 0.47, 4.2]}, "second": {"300 K": [0.0076, 0.076, 0.75, 6.6], "600 K": [0.0053, 0.053, 0.52, 4.7], "900 K": [0.004, 0.04, 0.39, 3.5]}, "third": {"300 K": [0.0046, 0.046, 0.45, 3.5], "600 K": [0.0029, 0.029, 0.28, 2.5], "900 K": [0.0022, 0.022, 0.22, 2.0]}}, "fermi_level_above_the_conduction_band_bottom_eV": {"300 K": [-0.16, -0.1, -0.04, 0.03], "600 K": [-0.38, -0.26, -0.13, 0.0], "900 K": [-0.6, -0.42, -0.24, -0.05]}, "conductivity_mass_in_electron_masses": {"300 K": [3.7, 3.7, 3.8, 4.5], "600 K": [5.7, 5.7, 5.8, 6.6], "900 K": [7.8, 7.8, 7.9, 8.8]}, "seebeck_mass_in_electron_masses": {"300 K": [5.7, 5.7, 5.6, 4.7], "600 K": [4.0, 4.0, 3.9, 3.4], "900 K": [3.3, 3.3, 3.2, 2.9]}, "highest_power_factor_over_relaxation_time_1e10_W_per_m_K2_s": {"300 K": 12, "600 K": 12, "900 K": 12}, "doping_at_that_power_factor_per_cm3": {"300 K": 5e+20, "600 K": 7e+20, "900 K": 9e+20}, "seebeck_coefficient_at_that_power_factor_microvolt_per_K": {"300 K": -187, "600 K": -199, "900 K": -197}, "gap_of_these_bands_eV": 4.44}, "ground_state": {"method": "r²SCAN", "program": "dft", "energy_above_hull_meV_per_atom": 0, "magnetic_order": "none"}, "notes_on_the_results": {"notes": ["The bands are r²SCAN's, corrected by a fit to HSE06's own levels at 38 k-points. Near the edges the fit misses a point that is left out of it by about 4 meV, on average.", "The bands have a gap of 4.44 eV, against a gap of 3.23 eV in r²SCAN with spin–orbit coupling.", "Within 0.3 eV of their bottom, the conduction bands have minima at a point near k = (0, 0.43, 0) (2 valleys), at a point near k = (0.33, 0, 0.12) (2 valleys, 0.01 eV higher), at Γ (one valley, 0.14 eV higher) and at a point near k = (0.15, 0.98, 0.06) (2 valleys, 0.20 eV higher). Here k is in the reciprocal axes of the conventional cell. Valleys with a barrier of under 15 meV between them count as one.", "The remaining notes are on the crystal's structure and ground state.", "Learned potentials relaxed some other structures of this formula and put them higher, and DFT didn't calculate them, so one may still be lower."]}, "run_times": {"this_property": ["r²SCAN+SOC single point with band energies, 6 runs (24 atoms, 36 k-points): from 19 s (bands at 4 k-points) to 80 s (bands at 55 k-points) on 16 vCPUs (AMD EPYC), summing to 4.4 min.", "Gaussian-process model of a hybrid's correction to the bands, 3 runs: 2 to 3 s each on 4 vCPUs (AMD EPYC), summing to 7 s.", "HSE06+SOC single point with band energies, 5 runs (24 atoms, 16 k-points, bands at 6 k-points, light settings): 81 to 91 s each on 32 vCPUs (AMD EPYC), summing to 7.3 min.", "BoltzTraP2, band interpolation and Boltzmann transport (24 atoms, 22 bands, 142 irreducible k-points): 7 s on 4 vCPUs (AMD EPYC).", "BoltzTraP2, band interpolation and search for valleys (24 atoms, 22 bands, 142 irreducible k-points): 4 s on 4 vCPUs (AMD EPYC).", "Together these used 5.1 vCPU-hours."]}}